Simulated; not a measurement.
{"formula": "Ti2Pt2AlSb", "space_group": "I-42d", "property": "orbital make-up of the electronic states", "method": {"name": "r²SCAN, with Löwdin's projections of the states", "program": "our DFT code", "known_error": "In our tests on 61 crystals, our DFT code and VASP agreed within 0.05 eV on a centre and 1 point on a share nine times in ten, but another choice of orbitals often changes a share by 10 to 60% of itself, and typically moves a centre by 0.1 eV, or by 0.3 for an early metal's d and 0.7 for a metal's p."}, "notes": ["Our DFT code projects the states on free atoms' orbitals, made orthogonal by Löwdin's method, and our own script averages over energy, so counts and shares are approximate.", "A shell's centre is the mean energy of the middle 80% of its filled states, over all its element's atoms, and its marks are the means around their 10% and 90% points. Its count includes its share of the bonds, so a formally empty shell has one too.", "Energies are from the valence-band top, and states are counted down to −12 eV, or −17 for Ti 3d, Al 3p, Sb 5s and Sb 5p. A shell may have gaps between its marks, so its centre is a mean and needn't be a level. Weight in a distant band can pull a mark far out, and the centre too.", "The shares of the highest filled and the lowest empty state are means over any states that are degenerate with them. Those within 0.3 eV can differ, since a flatter band nearby can outweigh that state.", "The rest of the states lies in shells that aren't named, such as most elements' outer s, or in no orbital, as between the atoms. Most metals' empty p shells aren't projected on, so their neighbours' counts and shares take in part of that weight.", "These states are calculated without spin–orbit coupling, which would split Pt 5d and Sb 5p.", "The remaining notes are on the crystal's structure and ground state.", "In an intermetallic compound, boride, carbide or silicide of a transition metal, the gap in r²SCAN can be too wide as well as too narrow.", "With spin–orbit coupling a gap in r²SCAN is usually too narrow, so it needn't be nearer the real one than the gap without."], "values": {"filled_shells": {"Ti 3d": {"electrons_per_atom": 2.8, "centre_eV": -1.7, "lower_mark_eV": -5.0, "upper_mark_eV": -0.1}, "Pt 5d": {"electrons_per_atom": 8.9, "centre_eV": -4.08, "lower_mark_eV": -5.4, "upper_mark_eV": -2.7}, "Al 3p": {"electrons_per_atom": 2.5, "centre_eV": -2.35, "lower_mark_eV": -5.4, "upper_mark_eV": -0.2}, "Sb 5s": {"electrons_per_atom": 1.6, "centre_eV": -10.01, "lower_mark_eV": -11.1, "upper_mark_eV": -3.7}, "Sb 5p": {"electrons_per_atom": 3.7, "centre_eV": -3.58, "lower_mark_eV": -6.1, "upper_mark_eV": -0.8}}, "shares_within_0.3_eV_of_the_valence_band_top_percent": {"Ti 3d": 65, "Al 3p": 19, "Pt 5d": 5, "Sb 5p": 3, "the rest": 8}, "shares_within_0.3_eV_of_the_conduction_band_bottom_percent": {"Ti 3d": 87, "Pt 5d": 5, "Al 3p": 3, "Sb 5p": 2, "the rest": 3}, "shares_of_the_highest_filled_state_percent": {"Ti 3d": 84, "Al 3p": 6, "Pt 5d": 2, "the rest": 8}, "shares_of_the_lowest_empty_state_percent": {"Ti 3d": 97, "the rest": 3}}, "structure": {"cell": {"a": 6.091, "c": 12.174}, "sites": [["Ti", "8c", 0, 0, 0.2446], ["Pt", "8d", 0.2363, 0.25, 0.125], ["Al", "4a", 0, 0, 0], ["Sb", "4b", 0, 0, 0.5]], "relaxed_in": "r²SCAN", "starting_structure": "a calculated one from the Open Quantum Materials Database"}, "ground_state": {"method": "r²SCAN", "program": "our DFT code", "energy_above_hull_meV_per_atom": 0, "magnetic_order": "none"}, "run_times": {"this_property": ["Our DFT code, r²SCAN single point with density of states (12 atoms, 6×6×6 k-mesh, 10×10×10 k-mesh for the density of states): 24 s on 16 vCPUs (AMD EPYC)."]}}